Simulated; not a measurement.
{"formula": "Cs2PdCl4", "space_group": "P4/mmm", "property": "quasiparticle band gap", "method": {"name": "G₀W₀ from r²SCAN, without phonons or spin–orbit coupling, but for the values that name the coupling", "program": "dft", "known_error": "In our tests on nine compounds of Fe, Co, Ni, Ru or Pt without moments, whose gaps are under 3 eV, G₀W₀ from r²SCAN missed the measured gap by 0.25 eV on average, and was usually too wide."}, "notes": ["For the gap with spin–orbit coupling, each band edge is moved as the coupling moves it in r²SCAN.", "Excitons absorb light below this gap: in our calculations on halides by 0.1 eV in a network with a narrow gap, as in PbI₂, and by 0.5 to 2.3 eV where the gap is wide or the complexes are separate, as in NaCl, LiF and Cs₂TiBr₆.", "The DFT code gives the quasiparticle levels, and our own scripts extrapolate them in plane waves and k-points and interpolate them onto a denser mesh of k-points."], "caution": "Some of these results are doubtful; see the notes after them.", "values": {"band_gap_eV": 4.62, "gap_type": "direct, or nearly so", "valence_top_at": "M", "conduction_bottom_at": "M", "least_direct_gap_eV": 4.62, "numerical_error_eV": 0.06, "quasiparticle_weight_at_valence_top": 0.77, "quasiparticle_weight_at_conduction_bottom": 0.79, "gap_between_the_same_states_in_r²SCAN_eV": 1.99, "gap_between_the_same_states_with_bare_exchange_eV": 11.4, "band_gap_with_spin_orbit_eV": 4.51, "least_direct_gap_with_spin_orbit_eV": 4.51}, "structure": {"cell": {"a": 7.396, "c": 4.604}, "sites": [["Cs", "2e", 0, 0.5, 0.5], ["Pd", "1a", 0, 0, 0], ["Cl", "4j", 0.2218, 0.2218, 0]], "relaxed_in": "r²SCAN+rVV10", "starting_structure": "a measured one from the Crystallography Open Database"}, "ground_state": {"method": "r²SCAN+rVV10", "program": "dft", "energy_above_hull_meV_per_atom": 8, "band_gap_eV": 1.97, "magnetic_order": "none"}, "notes_on_the_results": {"notes": ["G₀W₀ starts from r²SCAN without rVV10, whose gap on this structure is 1.99 eV.", "Other k-points, in another valley or along a flat band, lie so near an edge in energy that whether the gap is direct is too close to tell. Taken at face value, the valence band is 0.01 eV lower at A than at M, and the conduction band is 0.04 eV higher at A than at M.", "On 32 k-points, with the screening and the empty bands cut off at 100 eV, G₀W₀'s gap is an unconverged 4.50 eV. Extrapolating the mesh, from 8 and 32 points, changes that by 0.00 eV. Extrapolating the basis, by runs with harder PAW files and cutoffs of up to 260 eV on a coarser mesh, and by a remainder that is fitted to higher cutoffs in small cells, changes it by +0.11 eV. The numerical error is about ±0.06 eV, mostly from the basis.", "G₀W₀ more than doubles r²SCAN's gap, so it depends more than usual on that start. In our tests on 14 such crystals, a start from HSE06 gave 0.1 to 1.3 eV more, with a median of 0.45."]}, "run_times": {"this_property": ["G₀W₀@r²SCAN quasiparticle energies with their ground state, 5 runs (7 atoms): from 11 s (2 k-points, 604 bands, 100 eV screening cutoff) to 53 s (2 k-points, 1,244 bands, 165 eV screening cutoff) on 4 vCPUs (Intel Xeon), summing to 2.7 min.", "G₀W₀@r²SCAN quasiparticle energies with their ground state (7 atoms, 2 k-points, 2,429 bands, 260 eV screening cutoff): 44 s on 16 vCPUs (Intel Xeon).", "r²SCAN+rVV10 single point with band energies (7 atoms, 45 k-points, bands at 3 k-points): 10 s on 4 vCPUs (Intel Xeon).", "r²SCAN single point, 2 runs (7 atoms): 7 s (45 k-points) and 10 s (144 k-points) on 4 vCPUs (AMD EPYC).", "r²SCAN single point with band energies, 2 runs (7 atoms, 45 k-points): 7 s (bands at 3 k-points) and 10 s (bands at 33 k-points) on 4 vCPUs (AMD EPYC).", "r²SCAN+SOC single point with band energies (7 atoms, 45 k-points, with a search for the band edges over many further k-points): 6 s on 16 vCPUs (Intel Xeon).", "Together these used 27 vCPU-minutes."]}}